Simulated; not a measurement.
{"formula": "SI2O6", "space_group": "C2/c", "property": "point defect", "of": {"defect": "C on O's site", "site": ["O", "8f", 0.0215, 0.3615, 0.1471]}, "method": {"name": "r²SCAN+rVV10 supercell at one k-point, searched from several starting structures in PBEsol, corrected for its size, and set against HSE06's band edges", "program": "VASP 6.6.1, with our DFT code for the band edges and the permittivity, and pydefect 0.10.1 for the correction", "known_error": "Twenty-four acceptors' levels were 0.26 eV from measured ones on average, and mostly too deep; formation energies were 0.5 eV off for Schottky and Frenkel pairs, nearly all in halides, and a like calculation of neutral oxygen vacancies was 0.8 eV off."}, "notes": ["The remaining notes are on the crystal's structure and ground state.", "The gap in r²SCAN+rVV10 is typically 20 to 30% too narrow, by our tests."], "caution": "Some of these results are doubtful; see the notes after them.", "values": {"host_band_gap_eV": 3.08, "stable_charges": [0, -1, -2], "further_charges_may_be_stable": true, "transition_levels": [{"charges": "0/-1", "above_valence_band_eV": 1.54, "below_conduction_band_eV": 1.54}, {"charges": "-1/-2", "above_valence_band_eV": 1.99, "below_conduction_band_eV": 1.09}], "formation_energy_with_fermi_level_at_valence_band_top_eV": {"0": 9.07, "-1": 10.61, "-2": 12.6}, "formation_energy_with_fermi_level_in_mid_gap_eV": 9.07, "growth_for_these_energies": {"chemical_potentials_from_elements_at_0_K_eV": {"C": -3.4, "O": -0.38}, "in_equilibrium_with": ["solid S₂I₂O₁₁ from the Materials Project", "solid CO₂ from the Materials Project", "solid S₄I₂O₁₅ from the Materials Project"]}, "unpaired_electrons": {"0": 0, "-1": 1, "-2": 0}, "capture_of_a_carrier": {"charge_before": 0, "captures": "electron", "zero_phonon_line_eV": 1.54, "relaxation_energy_eV": 0.54, "mean_phonon_energy_meV": 62, "huang_rhys_factor": 8.7, "classical_barrier_to_nonradiative_capture_eV": 0.46, "emission_peak_if_radiative_eV": 1.0, "emission_width_at_300_K_eV": 0.47}}, "structure": {"cell": {"a": 15.198, "b": 4.681, "c": 9.826, "beta": 125.14}, "sites": [["S", "4e", 0, 0.1852, 0.25], ["I", "8f", 0.1635, 0.2898, 0.7531], ["O", "8f", 0.0215, 0.3615, 0.1471], ["O", "8f", 0.0947, 0.0025, 0.3686], ["O", "8f", 0.2159, 0.4902, 0.1417]], "relaxed_in": "r²SCAN+rVV10", "starting_structure": "a calculated one from the Materials Project"}, "ground_state": {"method": "r²SCAN+rVV10", "program": "our DFT code", "energy_above_hull_meV_per_atom": 0, "magnetic_order": "none"}, "notes_on_the_results": {"notes": ["Charges from 0 to −2 were calculated, in a supercell of 54 atoms whose images lie 9.8 Å apart. There, at one mean-value k-point, away from Γ, VASP relaxed eleven defect structures with PBEsol, and then, with r²SCAN+rVV10, the best at each charge that the defect held. A relaxation stops, often at its first step in the second functional, once it is predicted to gain under 4 meV more in the first or 8 meV in the second, and that gain is counted. One that runs out of steps may have up to 50 meV left. The size correction (after Kumagai and Oba) uses a static permittivity of 4 to 47 by axis. Of three sites it is on the one that is lowest at a charge of −2, by 0.27 and 1.19 eV in PBEsol. Its other charges were started only there, and on another site its levels may differ.", "Aligned by the mean electrostatic potential, HSE06's valence-band top lies 0.58 eV below r²SCAN+rVV10's, and its conduction-band bottom 0.30 eV above r²SCAN+rVV10's, whose gap is 2.21 eV with the supercell's settings. These values leave out spin–orbit coupling, which narrows the ground state's gap by 0.10 eV. Unless it is said below, a deep level stays put while those edges move, so its depth changes by that edge's shift.", "At a charge of −2, it has 1 S at 1.71 Å and 2 I at 2.01 to 2.06 Å, where O had 1 S at 1.48 Å, and one I atom has moved 1.1 Å towards the defect's site. At a charge of −1, with one unpaired electron and 62% of the atoms' spin on one C, it has 1 S at 1.71 Å and 2 I at 2.08 to 2.11 Å, where O had 1 S at 1.48 Å, and lies 1.4 Å off the site, and one O atom has moved 1.2 Å away from the defect's site. At a charge of 0, it has 1 S at 1.75 Å and 2 I at 2.08 Å, where O had 1 S at 1.48 Å, and lies 1.5 Å off the site, and one O atom has moved 1.2 Å away from the defect's site.", "By these energies the crystal can't form from I₂ and O₂ at 1000 K and 1 bar (−1.06 eV for I and −1.10 eV for O), so the growth that needs the least of those gases is taken, whether or not it is the best.", "At a charge of 0 the defect can capture an electron from the conduction-band bottom, which frees 1.54 eV. The atoms then move, by 2.5 amu^½ Å in mass-weighted distance, and give 0.54 eV to phonons, so the emission peaks at 1.00 eV. Of that relaxation, 0.32 eV is the correction for the cell's size, mostly for the ions' polarisation beyond it. The motion and its forces are only those within the cell. By the forces that set off that motion, the phonons' mean energy is 62 meV, and so the Huang–Rhys factor is 8.7. That makes the band 0.43 eV wide at half its height in the cold, and 0.47 eV at 300 K. The two states' parabolas cross 0.46 eV up, which is the classical barrier to capture without light. Any error in HSE06's gap passes into these energies. Stiff modes rule the phonons' mean energy, so the Huang–Rhys factor is a lower bound. The electron is taken from its band's edge, though by this method it first traps itself in this crystal, by 0.66 eV, which would lower the zero-phonon line by as much. In our tests in GaN, this method's emission peaks were 0.15 to 0.9 eV too low.", "No run was made at a positive charge, since the search stops where PBEsol shows no level of the defect's own for more holes, so such a state isn't ruled out.", "The supercell's shape and volume were held, and the strain around this C reaches its images, so the formation energies may be too high or too low.", "Only the nearest neighbours are listed, so longer bonds may be left out. HSE06 often makes so wide a gap too narrow, by a few tenths of an eV or, in the widest, by over 2 eV, so levels may lie further from one edge or both than is given, and one just inside the true gap may be missed. The edges' error also passes into the formation energies of charged states, and of those with a shallow or localised carrier."]}, "run_times": {"this_property": ["Our DFT code, r²SCAN single point (18 atoms, 40 k-points): 10 s on 4 vCPUs (AMD EPYC).", "Our DFT code, r²SCAN single point (18 atoms, 135 k-points): 12 s on 16 vCPUs (AMD EPYC).", "Our DFT code, r²SCAN single point with band energies (18 atoms, 40 k-points, bands at 86 k-points): 11 s on 16 vCPUs (AMD EPYC).", "Our DFT code, r²SCAN single point with band energies, 2 runs (18 atoms, 40 k-points): 13 s (bands at 18 k-points) and 17 s (bands at 26 k-points) on 4 vCPUs (AMD EPYC).", "Our DFT code, HSE06 single point with band energies (18 atoms, 45 k-points, bands at 5 k-points): 2.6 min on 16 vCPUs (AMD EPYC).", "Our DFT code, r²SCAN single point with band energies (18 atoms, 81 k-points, bands at 4 k-points): 16 s on 4 vCPUs (AMD EPYC).", "Our DFT code, r²SCAN DFPT Γ-point phonons, permittivity and Born charges with their ground state (18 atoms, 60 k-points, further k-points of its own for the field's response): 72 s on 16 vCPUs (AMD EPYC).", "Our DFT code, r²SCAN DFPT Γ-point phonons with their ground state (18 atoms, 225 k-points): 93 s on 16 vCPUs (AMD EPYC).", "pydefect, finite-size charge corrections, 17 runs: 2 to 11 s each on 4 vCPUs, summing to 72 s.", "Its runs, timed or not, include those on the perfect crystal, and any on an element, but not those behind its hull of competing phases."]}}